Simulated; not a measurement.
{"title": "B(C₂H₅)₃(g) + NH₂* → NH(B(C₂H₅)₂)* + C₂H₆(g), at a surface Al atom on AlN(10-10)", "sort": "exchange with a surface group", "process": "epitaxy on AlN from the vapour, or its doping, pretreatment or contamination", "equation": "B(C₂H₅)₃(g) + NH₂* → NH(B(C₂H₅)₂)* + C₂H₆(g)", "surface": "AlN(10-10): the unreconstructed m-plane. It is clean but for the reacting site. The site is two bonded surface atoms (Al and N), of which the first bears NH₂ and the second H. The step takes place at the first of those two atoms. In the equation, * marks a group on the surface.", "molecules": ["triethylborane"], "series": [{"series": "exchange with a surface group, as the reaction changes (crystal: AlN; face: (10-10); cover of the other sites: none; other atom's group: H; at a surface Al atom)", "what_changes": "the reaction", "here": "B(C₂H₅)₃(g) + NH₂* → NH(B(C₂H₅)₂)* + C₂H₆(g)"}, {"series": "exchange with a surface group, as the crystal changes (reaction: B(C₂H₅)₃(g) + NH₂* → NH(B(C₂H₅)₂)* + C₂H₆(g); face: (10-10); cover of the other sites: none; other atom's group: H)", "what_changes": "the crystal", "here": "AlN, at a surface Al atom"}], "method": {"slab": "The slab has 6 atomic layers, and was built at the bulk's r²SCAN+rVV10 lattice constants. Its lowest two layers are held, as is the underside's ending of H. The top's reconstruction and cover were chosen, and weren't tested against others. For this record DFT relaxed all but the 48 held atoms of the slab's 116 (Al₄₈N₄₉H₁₉), in a periodic cell of 12.42 by 9.95 Å at 90° (1.23 nm²) that is 27.5 Å high. Any DFT that went into making the slab beforehand, as for its lattice constants, was done in our DFT code, another plane-wave PAW code.", "dft": "Plane-wave PAW DFT in VASP 6.6.1, with a cutoff of 500 eV, a 2×2 mesh of k-points shifted from Γ by 0.5 and 0.5 of a step, Gaussian smearing of 0.02 eV and a dipole correction. Each gas is one molecule in a box, at the same cutoff. The PAW datasets are VASP's Al, B_GW, C_GW_new, H_GW and N_GW_new, whose projectors are applied in real space on slabs. Structures were converged on r²SCAN+rVV10's own forces, to 0.03 eV/Å unless a doubt says otherwise, by our optimiser, in which a learned potential only chooses the next point. Each energy is then a single point from a fresh start, with its total moment held at a whole number. Where a closed shell on a slab had orbitals that polarise easily, or a narrow gap, a start with opposed moments was tried too, and a triplet if that won, if the gap was narrow or, in r²SCAN+rVV10, if one atom had filled and empty levels close together. A molecule with a small gap was tried at other total moments. Other methods began from r²SCAN+rVV10's moments, and on a slab kept an open shell's total. The lowest state is given, and that search can miss a lower one. The values in HSE06-D3(BJ), rev-vdW-DF2 and RPBE are such single points on r²SCAN+rVV10's structures, and not those methods' own minima or saddles. RPBE has no dispersion term, so can put a state that dispersion binds, as it does a large adsorbed molecule, far too high. Short launches in RPBE start each run, seed its spins, and print the charges of r²SCAN+rVV10's orbitals, which they then hold still. Their energies and forces, of which VASP can warn, aren't used.", "search": "Paths were searched with the potential PET-MAD (PET-MAD-S 1.6, learned from r²SCAN without spin), with D3(BJ) added. From 2 choices of reacting atoms it relaxed 112 poses with the bonds half made, tried to climb from 16 of them to saddles, and drove the bonds from 10 other starts, and found 21 paths, repeats included. 4 of the lowest paths were then tried in DFT. The record gives one that runs downhill from the gas if there is one, and otherwise the lowest, preferring those without side reactions. Each saddle has a negative curvature in DFT, and was followed down on both sides. A lower path, or another reaction altogether, may exist. Any barrier between the gas and the path's start wasn't searched for in DFT.", "zero_point_terms": "They are harmonic, from the vibrations of 18 atoms at and around the reacting bonds, with all the others held. Each is for r²SCAN+rVV10's own states, and needn't suit a method whose value is between others. None is given for a value whose free molecule isn't wholly among those atoms. DFT's are from central differences of 0.03 Å, which soften the turning of an X–H, so that a free H₂'s or HF's reads up to about 200i cm⁻¹. "}, "known_errors": ["This sort of step hasn't been checked against measurements. Where 17 of our saddles' energies from the gas were set against experiments, mostly for small molecules on silicon and metals, r²SCAN+rVV10 was off by 0.38 eV on average (70% of their mean size), and too low in 16. On the same structures the error was 0.30 eV (55%) in rev-vdW-DF2, 0.28 eV (51%) in RPBE. These checks, and any counts of repeated searches, are from calculations in our DFT code, another code. On our DFT code's structures for 81 cases, VASP's barriers and energies differed from that code's by a mean 0.016 eV in r²SCAN+rVV10 (1.4% of their mean size), by 0.009 eV or less in HSE06-D3(BJ) and RPBE (under 1%), and by 0.031 eV in rev-vdW-DF2 (3%). In the 38 quickest of 64 cases that were repeated whole, r²SCAN+rVV10's values differed by a median 0.013 eV (1%). But three of those searches ended with another path or site, and had values up to fourfold, or 1.5 eV, apart.", "In 94 random steps of this kind, a second search with two to four times the tries found a path more than 0.1 eV lower, or one with no barrier, in 6, where barriers averaged 1.0 eV. Six slower ones hadn't ended, and neither search can find a mechanism that wasn't among its routes.", "In our DFT code, a finer k-mesh moved barriers and reaction energies by under 0.01 eV on average (under 1%), and by 0.17 eV at most.", "Energies are electronic ones, extrapolated to no smearing, with no zero-point, thermal or entropy terms and no spin–orbit coupling. They hold for this slab and coverage, and the slab's size wasn't varied for this case."], "doubts": ["Some of these results are doubtful; see the notes after them."], "reacting_bonds": {"site_and_mechanism": "the two bonds swap partners", "bonds_to_form": ["B117–N114", "C118–H116"], "bonds_to_break": ["B117–C118", "N114–H116"]}, "outcome": "One saddle was found on the path.", "values": [{"quantity": "barrier", "definition": "The energy of the saddle less that of the path's start.", "eV": {"r²SCAN+rVV10": 1.91, "HSE06-D3(BJ)": 1.99, "rev-vdW-DF2": 1.86, "RPBE": 1.73}, "agreement": "The slab's 3 methods with dispersion span 0.13 eV, or 7% of r²SCAN+rVV10's value.", "zero_point_term_to_add_eV": {"r²SCAN+rVV10": -0.16}}, {"quantity": "saddle's energy from the gas", "definition": "The energy of the saddle less that of the reactants apart. It's negative where the saddle lies below the gas's level.", "eV": {"r²SCAN+rVV10": 0.29, "HSE06-D3(BJ)": 0.09, "rev-vdW-DF2": 0.37, "RPBE": 1.51}, "agreement": "The slab's 3 methods with dispersion agree on the sign, and span 0.28 eV, or 97% of r²SCAN+rVV10's value. RPBE, without dispersion, has the same sign as r²SCAN+rVV10."}, {"quantity": "reverse barrier", "definition": "The energy of the saddle less that of the path's end.", "eV": {"r²SCAN+rVV10": 2.39, "HSE06-D3(BJ)": 2.43, "rev-vdW-DF2": 2.27, "RPBE": 2.18}, "agreement": "The slab's 3 methods with dispersion span 0.16 eV, or 7% of r²SCAN+rVV10's value.", "zero_point_term_to_add_eV": {"r²SCAN+rVV10": -0.11}}, {"quantity": "adsorption energy", "definition": "The energy of the path's start less that of the reactants apart. It's negative where the gas binds. In that state N114–B117 formed already, though none of the step's bonds has parted. The value includes a change of the surface's own, in which Al3–N114 parted. Only places near the reacting sites were searched.", "eV": {"r²SCAN+rVV10": -1.62, "HSE06-D3(BJ)": -1.89, "rev-vdW-DF2": -1.49, "RPBE": -0.22}, "agreement": "The slab's 3 methods with dispersion agree on the sign, and span 0.40 eV, or 25% of r²SCAN+rVV10's value. RPBE, without dispersion, has the same sign as r²SCAN+rVV10."}, {"quantity": "reaction energy", "definition": "The energy of the products apart less that of the reactants apart. It's negative where the step releases energy. The surface after was relaxed from this path's end, and may not be in its lowest form.", "eV": {"r²SCAN+rVV10": -1.59, "HSE06-D3(BJ)": -1.77, "rev-vdW-DF2": -1.47, "RPBE": -0.86}, "agreement": "The slab's 3 methods with dispersion agree on the sign, and span 0.30 eV, or 19% of r²SCAN+rVV10's value. RPBE, without dispersion, has the same sign as r²SCAN+rVV10."}, {"quantity": "reaction energy before anything leaves", "definition": "The energy of the path's end less that of the reactants apart.", "eV": {"r²SCAN+rVV10": -2.1, "HSE06-D3(BJ)": -2.33, "rev-vdW-DF2": -1.9, "RPBE": -0.67}, "agreement": "The slab's 3 methods with dispersion agree on the sign, and span 0.43 eV, or 20% of r²SCAN+rVV10's value. RPBE, without dispersion, has the same sign as r²SCAN+rVV10."}, {"quantity": "desorption energy of what leaves", "definition": "The energy of the products apart less that of the path's end. It includes the surface's relaxation afterwards, and no barrier to it was searched for.", "eV": {"r²SCAN+rVV10": 0.51, "HSE06-D3(BJ)": 0.56, "rev-vdW-DF2": 0.44, "RPBE": -0.2}, "agreement": "The slab's 3 methods with dispersion agree on the sign, and span 0.12 eV, or 24% of r²SCAN+rVV10's value. RPBE, without dispersion, has the opposite sign to r²SCAN+rVV10.", "zero_point_term_to_add_eV": {"r²SCAN+rVV10": -0.03}}], "rate_constants": {"about": "log₁₀ of rates in s⁻¹ over one saddle at one site, by harmonic transition-state theory. Each takes its method's energies, and r²SCAN+rVV10's quantum vibrations of the atoms that the zero-point terms cover, with those under 50 cm⁻¹ raised to that. The spread is that of the methods with dispersion. It isn't the whole error, since tunnelling, other paths, anharmonic motion and the other atoms' entropy are left out. None is given where a barrier is too low for the theory, or from a molecule that the method binds by under 3kT. They haven't been checked against measurements, and aren't rates of growth or etching.", "tables": [{"of": "From the path's start over the saddle. The molecule can desorb instead, so this doesn't rank gases by how readily they react.", "rates": [{"celsius": 1100, "log10_per_second": {"r²SCAN+rVV10": 7.2, "HSE06-D3(BJ)": 6.9, "rev-vdW-DF2": 7.4, "RPBE": null}, "spread_in_decades": 0.5}, {"celsius": 1350, "log10_per_second": {"r²SCAN+rVV10": 8.3, "HSE06-D3(BJ)": 8.0, "rev-vdW-DF2": 8.4, "RPBE": null}, "spread_in_decades": 0.4}, {"celsius": 1600, "log10_per_second": {"r²SCAN+rVV10": 9.0, "HSE06-D3(BJ)": 8.8, "rev-vdW-DF2": 9.2, "RPBE": null}, "spread_in_decades": 0.4}]}, {"of": "Backwards from the path's end over the saddle. The molecule can desorb instead, so this doesn't rank gases by how readily they react.", "rates": [{"celsius": 1100, "log10_per_second": {"r²SCAN+rVV10": 4.5, "HSE06-D3(BJ)": 4.3, "rev-vdW-DF2": 4.9, "RPBE": null}, "spread_in_decades": 0.6}, {"celsius": 1350, "log10_per_second": {"r²SCAN+rVV10": 5.8, "HSE06-D3(BJ)": 5.7, "rev-vdW-DF2": null, "RPBE": null}}, {"celsius": 1600, "log10_per_second": {"r²SCAN+rVV10": null, "HSE06-D3(BJ)": 6.7, "rev-vdW-DF2": null, "RPBE": null}}]}]}, "notes": ["A separate search over sites and conformers found no product of this equation alone that lies more than 0.05 eV below this path's.", "HSE06-D3(BJ)'s exact exchange is on VASP's coarser grid (PRECFOCK = Fast). "], "states": {"about": "All of these are r²SCAN+rVV10's, unless a key names another method. An atom's number is its place in the cell, and a bonded neighbour is any atom within about 1.3 times the sum of the covalent radii, which at a saddle can be a mere contact. Energies count from the surface before the step, with any arriving gas far away. An imaginary wavenumber is from DFT's curvature along a direction that the optimiser's model gave, so its size is roughly a lower limit. Stiff vibrations are the harmonic ones above 1300 cm⁻¹, of the atoms around the reacting bonds alone. A slab's gap and edges are those of the whole thin slab at its k-points, surface states and underside included, so they aren't the material's own. Those points omit Γ, so they can overstate even the slab's gap, and serve only to compare states. Where a molecule has no bound empty level, its LUMO is a state of its box. The dipole is the whole cell's, and is positive where its positive end is on top. Bader's charges are from VASP's smooth valence density, in basins that critic2 found, and in tests lay up to 0.23 e from those of our DFT code (about 6% of Si's, and 10% of H's). ", "in_order": [{"state": "the surface before the step", "is": "a minimum", "lengths_Å": {"N114–H116": 1.02}, "stiff_vibrations_per_cm": [1566, 3416, 3509], "bonded_neighbours_Å": {"N114": "H116 1.02, H115 1.02, Al2 1.99, Al3 2.07", "H116": "N114 1.02"}, "bader_charges_e": {"N114": -1.67, "H116": 0.42}, "gap_eV": {"r²SCAN+rVV10": 3.07, "HSE06-D3(BJ)": 3.81}, "band_edges_from_the_vacuum_eV": {"r²SCAN+rVV10": {"highest_filled": -5.11, "lowest_empty": -2.04}, "HSE06-D3(BJ)": {"highest_filled": -5.59, "lowest_empty": -1.79}}, "dipole_e_Å": 1.3}, {"state": "the arriving gas", "is": "a molecule of BC₆H₁₅", "lengths_Å": {"B117–C118": 1.57}, "bonded_neighbours_Å": {"B117": "C132 1.57, C125 1.57, C118 1.57", "C118": "H123 1.10, H124 1.10, C119 1.54, B117 1.57"}, "bader_charges_e": {"B117": 2.0, "C118": -0.56}, "homo_lumo_gap_eV": {"r²SCAN+rVV10": 5.9, "HSE06-D3(BJ)": 6.75}}, {"state": "the path's start", "is": "a minimum", "energy_eV": -1.62, "lengths_Å": {"B117–N114": 1.65, "C118–H116": 2.72, "B117–C118": 1.63, "N114–H116": 1.02}, "bonded_neighbours_Å": {"N114": "H116 1.02, H115 1.03, B117 1.65, Al2 1.90", "H116": "N114 1.02", "B117": "C132 1.62, C118 1.63, C125 1.67, N114 1.65", "C118": "H123 1.10, H124 1.11, C119 1.53, B117 1.63"}, "bader_charges_e": {"N114": -1.67, "H116": 0.41, "B117": 1.99, "C118": -0.48, "sum over the atoms from the gas": -0.11}, "gap_eV": {"r²SCAN+rVV10": 3.03, "HSE06-D3(BJ)": 3.85}, "dipole_e_Å": 0.76, "other_bonds_since_the_reactants": "Al3–C125 and Al3–H131 formed, and Al3–N114 parted"}, {"state": "the saddle", "is": "a saddle", "energy_eV": 0.29, "lengths_Å": {"B117–N114": 1.58, "C118–H116": 1.37, "B117–C118": 1.93, "N114–H116": 1.36}, "angles_deg": {"C118–B117–N114": 99, "H116–N114–B117": 56, "B117–C118–H116": 47, "N114–H116–C118": 158}, "imaginary_wavenumber_per_cm": 1376, "bonded_neighbours_Å": {"N114": "H115 1.02, H116 1.36, B117 1.58, Al2 1.84", "H116": "N114 1.36, C118 1.37, B117 1.40", "B117": "H116 1.40, N114 1.58, C132 1.59, C125 1.62, C118 1.93", "C118": "H123 1.09, H124 1.10, H116 1.37, C119 1.53, B117 1.93"}, "bader_charges_e": {"N114": -1.81, "H116": 0.28, "B117": 2.01, "C118": -0.4}, "gap_eV": {"r²SCAN+rVV10": 2.95, "HSE06-D3(BJ)": 3.77}, "dipole_e_Å": 1.13, "other_bonds_since_the_reactants": "Al3–C125 and Al3–H131 formed, and Al3–N114 parted"}, {"state": "the path's end", "is": "a minimum", "energy_eV": -2.1, "lengths_Å": {"B117–N114": 1.4, "C118–H116": 1.11, "B117–C118": 5.28, "N114–H116": 5.07}, "bonded_neighbours_Å": {"N114": "H115 1.02, B117 1.40, Al2 1.85", "H116": "C118 1.11", "B117": "N114 1.40, C132 1.58, C125 1.61", "C118": "H123 1.09, H124 1.10, H116 1.11, C119 1.52, Al11 2.55"}, "bader_charges_e": {"N114": -1.91, "H116": 0.01, "B117": 2.06, "C118": -0.09}, "gap_eV": {"r²SCAN+rVV10": 3.29, "HSE06-D3(BJ)": 4.07}, "dipole_e_Å": 1.32, "other_bonds_since_the_reactants": "Al3–C125, Al3–H131 and Al11–C118 formed, and Al3–N114 parted"}, {"state": "the surface after the step", "is": "a minimum", "lengths_Å": {"B117–N114": 1.4}, "stiff_vibrations_per_cm": [1384, 1462, 1540, 2759, 2895, 3002, 3041, 3467], "bonded_neighbours_Å": {"N114": "H115 1.02, B117 1.40, Al2 1.85", "B117": "N114 1.40, C132 1.58, C125 1.62"}, "bader_charges_e": {"N114": -1.91, "B117": 2.06}, "gap_eV": {"r²SCAN+rVV10": 3.21, "HSE06-D3(BJ)": 3.99}, "band_edges_from_the_vacuum_eV": {"r²SCAN+rVV10": {"highest_filled": -5.49, "lowest_empty": -2.28}, "HSE06-D3(BJ)": {"highest_filled": -6.01, "lowest_empty": -2.02}}, "dipole_e_Å": 1.09, "other_bonds_since_the_reactants": "Al3–C125 and Al3–H131 formed, and Al3–N114 parted"}, {"state": "the leaving gas", "is": "a molecule of C₂H₆", "lengths_Å": {"C118–H116": 1.09}, "bonded_neighbours_Å": {"H116": "C118 1.09", "C118": "H124 1.09, H116 1.09, H123 1.09, C119 1.52"}, "bader_charges_e": {"H116": -0.07, "C118": 0.15}, "homo_lumo_gap_eV": {"r²SCAN+rVV10": 8.33, "HSE06-D3(BJ)": 8.77}}]}, "structures": {"about": "Positions in Å of the reacting groups and the atoms that hold them, with the vacuum along +z. The slab is periodic in its plane, so two bonded atoms may be printed a cell apart. The minima and saddles are r²SCAN+rVV10's.", "the path's start": "Al2 4.68 2.43 13.78; Al3 7.74 2.56 13.69; Al11 7.76 -2.41 13.51; N114 4.72 1.78 15.56; H115 4.71 0.76 15.40; H116 3.85 1.97 16.06; B117 5.90 2.11 16.67; C118 5.67 3.65 17.18; C119 4.25 4.02 17.61; H120 4.18 5.03 18.03; H121 3.54 3.99 16.77; H122 3.86 3.33 18.37; H123 6.34 3.83 18.03; H124 6.01 4.37 16.42; C125 7.38 2.00 15.91; C126 8.60 1.83 16.82; H127 9.55 1.87 16.27; H128 8.63 2.61 17.58; H129 8.57 0.86 17.33; H130 7.37 1.15 15.19; H131 7.46 3.02 15.48; C132 5.75 1.01 17.86; C133 5.90 -0.45 17.42; H134 5.86 -1.14 18.27; H135 5.10 -0.75 16.73; H136 6.84 -0.62 16.89; H137 6.50 1.23 18.63; H138 4.79 1.14 18.37", "the saddle": "Al2 4.67 2.41 13.82; Al3 7.74 2.57 13.66; Al11 7.76 -2.40 13.51; N114 4.71 1.95 15.61; H115 4.01 1.26 15.87; H116 4.96 2.89 16.56; B117 5.91 1.86 16.63; C118 5.66 3.54 17.55; C119 4.45 3.80 18.45; H120 4.60 4.68 19.07; H121 3.54 3.96 17.86; H122 4.27 2.95 19.11; H123 6.54 3.32 18.16; H124 5.92 4.42 16.94; C125 7.38 2.00 15.95; C126 8.61 1.85 16.85; H127 9.55 1.97 16.29; H128 8.61 2.60 17.65; H129 8.63 0.86 17.31; H130 7.40 1.18 15.20; H131 7.40 3.03 15.53; C132 5.73 0.72 17.73; C133 5.91 -0.68 17.13; H134 5.76 -1.47 17.87; H135 5.22 -0.84 16.30; H136 6.92 -0.80 16.72; H137 6.43 0.86 18.57; H138 4.73 0.79 18.19", "the path's end": "Al2 4.68 2.42 13.82; Al3 7.74 2.56 13.63; Al11 7.76 -2.40 13.59; N114 4.76 2.03 15.63; H115 3.87 1.80 16.06; H116 7.82 6.05 15.13; B117 5.84 1.72 16.47; C118 7.58 6.71 15.99; C119 6.23 6.27 16.55; H120 6.05 6.70 17.54; H121 5.40 6.60 15.91; H122 6.17 5.18 16.63; H123 8.40 6.54 16.69; H124 7.58 7.79 15.78; C125 7.34 1.95 15.92; C126 8.52 1.86 16.89; H127 9.47 2.11 16.41; H128 8.39 2.56 17.72; H129 8.62 0.86 17.30; H130 7.47 1.15 15.15; H131 7.32 2.98 15.51; C132 5.62 1.08 17.89; C133 5.83 -0.44 17.79; H134 5.63 -0.95 18.74; H135 5.18 -0.87 17.02; H136 6.86 -0.68 17.50; H137 6.31 1.48 18.65; H138 4.61 1.28 18.26"}, "notes_on_the_results": {"doubts": ["As relaxed, the surface differs from the surface as it was built and described: it has gained 1 Al–N bond.", "This or another case's search met a form of the surface 0.23 eV below the one that it began from, and energies count from the lower. A state that doesn't share that form may be too high by about as much."]}, "run_times": ["relaxations with the learned potential PET-MAD and D3(BJ) (116 atoms): 71 s on 8 vCPUs (AMD EPYC).", "search for the step's paths with the learned potential PET-MAD and D3(BJ) (138 atoms): 2,822 s on 16 vCPUs (Intel Xeon).", "r²SCAN+rVV10 relaxation in VASP, with the learned potential PET-MAD choosing the steps, 9 runs (116 to 138 atoms): 450 to 1,525 s each on 32 vCPUs (AMD EPYC, Intel Xeon).", "r²SCAN+rVV10 single point in VASP, after a rough start in RPBE, 12 runs (116 to 138 atoms): 372 to 639 s each on 32 vCPUs (AMD EPYC, Intel Xeon).", "r²SCAN+rVV10 relaxation of a molecule in VASP, with the learned potential PET-MAD choosing the steps, 2 runs (8 to 22 atoms): 135 to 557 s each on 8 vCPUs (AMD EPYC).", "r²SCAN+rVV10 single point of a molecule in VASP, after a rough start in RPBE, 2 runs (8 to 22 atoms): 106 to 169 s each on 8 vCPUs (AMD EPYC).", "r²SCAN+rVV10 search for saddles and their ends in VASP, with the learned potential PET-MAD choosing the steps (138 atoms): 8,377 s on 32 vCPUs (Intel Xeon).", "rev-vdW-DF2 single point of a molecule in VASP, after a rough start in RPBE, 2 runs (8 to 22 atoms): 51 to 82 s each on 8 vCPUs (AMD EPYC).", "RPBE single point of a molecule in VASP, after a rough start in RPBE, 2 runs (8 to 22 atoms): 17 to 58 s each on 8 vCPUs (AMD EPYC).", "HSE06-D3(BJ) single point of a molecule in VASP, after a rough start in RPBE, 2 runs (8 to 22 atoms): 22 to 82 s each on 8 vCPUs (AMD EPYC).", "rev-vdW-DF2 single point in VASP, after a rough start in RPBE, 5 runs (116 to 138 atoms): 358 to 452 s each on 16 vCPUs (AMD EPYC, Intel Xeon).", "RPBE single point in VASP, after a rough start in RPBE, 5 runs (116 to 138 atoms): 296 to 464 s each on 16 vCPUs (AMD EPYC, Intel Xeon).", "HSE06-D3(BJ) single point in VASP, after a rough start in RPBE, 5 runs (116 to 138 atoms): 1,604 to 3,190 s each on 32 vCPUs (AMD EPYC).", "r²SCAN+rVV10 force constants by finite differences in VASP, 5 runs (116 to 138 atoms): 3,131 to 19,134 s each on 32 vCPUs (AMD EPYC).", "r²SCAN+rVV10 force constants by finite differences in VASP, 2 runs (8 to 22 atoms): 1,259 to 5,444 s each on 8 vCPUs (AMD EPYC).", "search for the lowest product with the learned potential PET-MAD and D3(BJ) (138 atoms): 359 s on 16 vCPUs (Intel Xeon)."]}